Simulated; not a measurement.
{"formula": "Na2Ga2GeS6", "space_group": "Fdd2", "property": "relaxed structure and ground state", "method": {"name": "vdW-DF-cx", "program": "VASP 6.6.1", "in_general": "The crystal is relaxed with density functional theory in VASP, a plane-wave PAW code, using vdW-DF-cx, a nonlocal van der Waals functional, with spin. DFT starts from a learned potential's guess (PET-MAD or PET-OMat) where that lies near the starting structure, and from the starting structure too where the guess goes far. A few collinear magnetic orders are tried wherever a moment survives, and the relaxation keeps the starting symmetry unless such an order lowers it. All this is at 0 K, for perfectly ordered crystals, without zero-point energy, spin–orbit coupling or a Hubbard U. VASP gives the energies, forces and stresses, and our own optimiser moves the atoms and the cell, with the stress corrected for the finite cutoff."}, "structure": {"cell": {"a": 12.625, "b": 22.423, "c": 7.286}, "sites": [["Na", "16b", 0.0835, 0.2042, 0], ["Ga", "16b", 0.11, 0.1167, 0.5362], ["Ge", "8a", 0, 0, 0.2479], ["S", "16b", 0.0458, 0.4228, 0.5742], ["S", "16b", 0.0626, 0.3587, 0.0695], ["S", "16b", 0.1105, 0.2716, 0.6738]], "relaxed_in": "vdW-DF-cx", "starting_structure": "a measured one from the Crystallography Open Database", "before_relaxation": {"space_group": "Fdd2", "cell": {"a": 12.405, "b": 22.73, "c": 7.274}, "sites": [["Na", "16b", 0.0814, 0.2052, 0], ["Ga", "16b", 0.1151, 0.1153, 0.5307], ["Ge", "8a", 0, 0, 0.259], ["S", "16b", 0.0478, 0.4241, 0.5792], ["S", "16b", 0.0608, 0.3635, 0.0667], ["S", "16b", 0.1069, 0.2725, 0.6837]]}}, "values": {"volume_Å3_per_atom": 23.44, "density_g_per_cm3": 2.9, "formation_energy_eV_per_atom": -0.843, "band_gap_eV": 2.68, "least_direct_gap_eV": 2.68, "magnetic_order": "none"}, "measured": ["Measured at an unlisted temperature: a = 12.405 Å, b = 22.730 Å and c = 7.274 Å (Yohannan and Vidyasagar, Journal of Solid State Chemistry, 2016; COD 1561497). The relaxed volume is 0.6% larger. In the measured cell, the relaxed fractional coordinates put every atom within 0.12 Å of its measured place."], "notes_on_the_results": {"notes": ["Relaxed Na₂Ga₂GeS₆: space group Fdd2, 22 atoms in the primitive cell, 23.44 Å³ per atom, 2.90 g/cm³", "Neighbours: Na has 6 S (4 at 2.81 to 2.90 and 2 at 3.33 to 3.51 Å) [1 more S at 3.90 Å]. Ga has 4 S at 2.26 to 2.32 Å [GaS₄ tetrahedron, angles 100 to 116°]. Ge has 4 S (2 at 2.22 and 2 at 2.23 Å) [GeS₄ tetrahedron]. S1 has 1 Ge at 2.22 Å, 1 Ga at 2.32 Å (Ge–S–Ga 100°) and 2 Na at 2.90 and 3.33 Å. S2 has 2 Ga at 2.26 and 2.29 Å (107° apart) and 2 Na at 2.84 and 3.51 Å. S3 has 1 Ge at 2.23 Å, 1 Ga at 2.31 Å (Ge–S–Ga 106°) and 2 Na at 2.81 and 2.84 Å. The shortest Ga–Ge distance is 3.48 Å, Ga–Ga 3.66 Å and Na–Ga 3.85 Å.", "Formation energy: −0.843 eV per atom, from bcc Na (space group Im-3m), α-Ga (space group Cmce), Ge (space group Fd-3m) and orthorhombic S₈ (space group Fddd).", "Magnetism: no moments survive from a start with parallel spins.", "Band gap (vdW-DF-cx): 2.68 eV, direct, at Γ."]}, "run_times": {"this_calculation": ["VASP, vdW-DF-cx single point, 2 runs (22 atoms): 94 s (15 k-points, spin-polarised, light settings) and 2.2 min (48 k-points) on 32 vCPUs (AMD EPYC).", "The learned potential PET-OMat, finite-difference Hessian to precondition DFT's relaxation (22 atoms): 15 s on 4 vCPUs (Intel Xeon).", "VASP, vdW-DF-cx relaxation (22 atoms, 15 k-points, 3 steps): 3.1 min on 32 vCPUs (AMD EPYC).", "VASP, vdW-DF-cx single point with band energies (22 atoms, 20 k-points, bands at 31 k-points): 2.4 min on 32 vCPUs (Intel Xeon).", "Together these used 5.0 vCPU-hours."]}}